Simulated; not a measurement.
{"series": "A molecule parts over two of the surface's atoms (the proton's relay: H₂O; the surface: GaAs(110), with one OH on each top Ga and one H on each top As; the atoms to which its halves are drawn: Ga and OH)", "what_changes": "the etchant", "about": "These values are gathered from the members' own records, and the series may have further members that aren't given here. A pair of members is compared in the methods that have both. The methods disagree on it if two put it in opposite orders, each by more than any stated margin, and it's otherwise too close to tell if one is within that margin. Signs are counted likewise. A percentage is null where the mean size is within the margin. Agreement between methods doesn't show that they're right.", "quantities": [{"quantity": "the adsorption energy, in eV", "methods_and_checks": ["Plane-wave PAW DFT on slabs in the DFT code, with no zero-point terms. A learned potential proposed the structures, r²SCAN+rVV10 converged them, and any other method is a single point on those. This sort of step hasn't been checked against measurements. Where 17 saddles from the same search were set against experiments, mostly for small molecules on silicon and metals, r²SCAN+rVV10's energy from the gas was off by 0.38 eV on average (70% of their mean size), and too low in 16. RPBE has no dispersion term, so can put a state that dispersion binds, as it does a large adsorbed molecule, far too high. The methods' agreement is therefore also counted without it."]}, {"quantity": "the reaction energy, in eV", "methods_and_checks": ["Plane-wave PAW DFT on slabs in the DFT code, with no zero-point terms. A learned potential proposed the structures, r²SCAN+rVV10 converged them, and any other method is a single point on those. This sort of step hasn't been checked against measurements. Where 17 saddles from the same search were set against experiments, mostly for small molecules on silicon and metals, r²SCAN+rVV10's energy from the gas was off by 0.38 eV on average (70% of their mean size), and too low in 16. RPBE has no dispersion term, so can put a state that dispersion binds, as it does a large adsorbed molecule, far too high. The methods' agreement is therefore also counted without it."], "members": [{"member": "HCl", "note": "Its own record lists a doubt. It's to the lowest product found. The path's own is -0.43 eV in r²SCAN+rVV10.", "r²SCAN+rVV10": -0.8, "HSE06-D3(BJ)": -0.91, "rev-vdW-DF2": -0.77, "RPBE": -0.68, "ωB97M-V": -0.83}, {"member": "HF", "note": "It's to the lowest product found. The path's own is -0.11 eV in r²SCAN+rVV10.", "r²SCAN+rVV10": -0.4, "HSE06-D3(BJ)": -0.35, "rev-vdW-DF2": -0.38, "RPBE": -0.45, "ωB97M-V": -0.37}], "agreement": {"margin": 0.03, "all methods but RPBE": {"on_each_member's_sign": {"agree": 2, "disagree": 0}, "on_each_pair's_order": {"agree": 1, "disagree": 0}}, "all methods": {"on_each_member's_sign": {"agree": 2, "disagree": 0}, "on_each_pair's_order": {"agree": 1, "disagree": 0}}, "HSE06-D3(BJ) against r²SCAN+rVV10": {"on_each_member's_sign": {"agree": 2, "disagree": 0}, "on_each_pair's_order": {"agree": 1, "disagree": 0}, "mean_difference": -0.03, "mean_absolute_difference_as_percent_of_the_mean_size": 13.3, "mean_absolute_difference_in_changes_between_members_as_percent_of_their_mean_size": 40.0}, "rev-vdW-DF2 against r²SCAN+rVV10": {"on_each_member's_sign": {"agree": 2, "disagree": 0}, "on_each_pair's_order": {"agree": 1, "disagree": 0}, "mean_difference": 0.025, "mean_absolute_difference_as_percent_of_the_mean_size": 4.2, "mean_absolute_difference_in_changes_between_members_as_percent_of_their_mean_size": 2.5}, "ωB97M-V against r²SCAN+rVV10": {"on_each_member's_sign": {"agree": 2, "disagree": 0}, "on_each_pair's_order": {"agree": 1, "disagree": 0}, "mean_difference": 0.0, "mean_absolute_difference_as_percent_of_the_mean_size": 5.0, "mean_absolute_difference_in_changes_between_members_as_percent_of_their_mean_size": 15.0}, "RPBE against r²SCAN+rVV10": {"on_each_member's_sign": {"agree": 2, "disagree": 0}, "on_each_pair's_order": {"agree": 1, "disagree": 0}, "mean_difference": 0.035, "mean_absolute_difference_as_percent_of_the_mean_size": 14.2, "mean_absolute_difference_in_changes_between_members_as_percent_of_their_mean_size": 42.5}}}]}